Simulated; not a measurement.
{"formula": "Sn2Sb2Te4S", "space_group": "P-3m1", "property": "electronic permittivity and Born charges", "method": {"name": "HSE06 perturbation theory, with the ions held, on the structure from r²SCAN+rVV10", "program": "dft", "known_error": "In our tests of HSE06 on 19 crystals without moments, the electronic permittivity was typically 2% from the measured one, and at worst 35% too low."}, "notes": ["The structure's stability wasn't tested in HSE06.", "The remaining notes are on the crystal's structure and ground state.", "Without spin–orbit coupling, a narrow gap in r²SCAN+rVV10 of a compound of Sb, Te, Hg or Tl can be too wide as well as too narrow.", "With spin–orbit coupling a gap in r²SCAN+rVV10 is usually too narrow, so it needn't be nearer the real one than the gap without."], "caution": "Some of these results are doubtful; see the notes after them.", "values": {"electronic_permittivity": null, "refractive_index": null, "principal_refractive_indices": null, "birefringence": null, "reflectance_below_the_gap": null, "electronic_polarisability_Å3_per_formula_unit": null, "electronic_permittivity_tensor": null, "born_charges_e": null}, "structure": {"cell": {"a": 4.288, "c": 17.281}, "sites": [["Sn", "2d", "1/3", "2/3", 0.0904], ["Sb", "2c", 0, 0, 0.3161], ["Te", "2d", "1/3", "2/3", 0.4135], ["Te", "2d", "1/3", "2/3", 0.7998], ["S", "1a", 0, 0, 0]], "relaxed_in": "r²SCAN+rVV10", "starting_structure": "a calculated one, made by putting other elements into a structure from the Materials Project or the Crystallography Open Database and relaxing it with the learned potential PET-OMat"}, "ground_state": {"method": "r²SCAN+rVV10", "program": "dft", "energy_above_hull_meV_per_atom": 29, "magnetic_order": "none"}, "notes_on_the_results": {"notes": ["The numbers that follow are only as calculated, and are too unsure to count as results. The response to a field didn't converge with the k-points of our usual mesh, and no finer one was run.", "Electronic permittivity ε∞, with the ions held: 31.46 in the plane of a and b and 20.84 along c, with a mean of 27.92. Well below the gap and above the vibrations, the mean gives a refractive index of 5.284, and the birefringence is 1.044, with the lower index for a field along c.", "Born charges in e, as means over directions: Sn +5.84 (principal values +4.26, +6.64 and +6.64), Sb +7.12 (principal values +3.17, +9.09 and +9.09), Te1 −3.98 (principal values −5.57, −5.57 and −0.80), Te2 −5.69 (principal values −6.31, −6.31 and −4.45), S −6.58 (principal values −7.69, −7.69 and −4.35).", "Where the gap without exact exchange is narrow or closed, as it is here, HSE06's electronic permittivity can be far off.", "Spin–orbit coupling closes the gap in r²SCAN+rVV10, so these values, which leave it out, may be far off."]}, "run_times": {"this_property": ["HSE06 single point (9 atoms, 36 k-points): 14 s on 16 vCPUs (AMD EPYC).", "HSE06 DFPT permittivity and Born charges with their ground state (9 atoms, 36 k-points): 6.4 min on 32 vCPUs (AMD EPYC).", "Together these used 3.5 vCPU-hours."]}}